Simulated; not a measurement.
{"formula": "Ba3Ti2O7", "space_group": "Fmm2", "property": "point defect", "of": {"defect": "Ba vacancy", "site": ["Ba", "8c", 0, 0.1835, 0.0014]}, "method": {"name": "HSE06 supercell at one k-point, with the atoms held where r²SCAN left them after a search in PBEsol, and corrected for its size", "program": "VASP 6.6.1, with our DFT code for the band gap and the permittivities, and pydefect 0.10.1 for the correction", "known_error": "This sort of defect wasn't checked systematically, but donors' levels deeper than 0.1 eV were 0.3 eV from measured ones on average, and anion vacancies' 0.5 eV; it binds localised holes less deeply than our study in r²SCAN, by up to 2 eV in the widest gaps."}, "notes": ["Only the nearest neighbours are listed, so longer bonds may be left out.", "In such a compound of Ti, HSE06's gap may be too wide as well as too narrow, and the levels' depths err with it.", "The remaining notes are on the crystal's structure and ground state.", "The gap in r²SCAN is typically 20 to 30% too narrow, by our tests."], "caution": "Some of these results are doubtful; see the notes after them.", "structure": {"cell": {"a": 5.697, "b": 21.234, "c": 5.714}, "sites": [["Ba", "4a", 0, 0, 0], ["Ba", "8c", 0, 0.1835, 0.0014], ["Ti", "8c", 0, 0.095, 0.4882], ["O", "4a", 0, 0, 0.5147], ["O", "8c", 0, 0.1861, 0.5142], ["O", "16e", 0.245, 0.0945, 0.2659]], "relaxed_in": "r²SCAN", "starting_structure": "a calculated one from the Materials Project"}, "values": {"host_band_gap_eV": 3.87, "stable_charges": [0, -2], "further_charges_may_be_stable": true, "transition_levels": [{"charges": "0/-2", "above_valence_band_eV": 0.85, "below_conduction_band_eV": 3.02}]}, "ground_state": {"method": "r²SCAN", "program": "our DFT code", "energy_above_hull_meV_per_atom": 5, "magnetic_order": "none"}, "notes_on_the_results": {"notes": ["Charges from +2 to −2 were calculated, in a supercell of 108 atoms whose images lie 12.1 Å apart. There, at one mean-value k-point, away from Γ, VASP relaxed 47 defect structures with PBEsol, and then, with r²SCAN, the best at each charge that the defect held. A relaxation stops, often at its first step in the second functional, once it is predicted to gain under 4 meV more in the first or 8 meV in the second, and that gain is counted. One that runs out of steps may have up to 50 meV left. The size correction (after Kumagai and Oba) uses a static permittivity of 27 to 50 by axis. Of two sites it is on the one that is lowest at a charge of −2, by 1.17 eV in PBEsol. Its other charges were started only there, and on another site its levels may differ.", "VASP then ran HSE06 on three of the defect's structures and on the perfect cell, with the atoms held. Those are the states that were stable in r²SCAN or might become so, and the hybrid hasn't tested any other charge. The valence-band top is the perfect cell's highest level, moved by r²SCAN's step from its k-point to the true top, and the gap of 3.9 eV is HSE06's by our DFT code.", "As the Fermi level rises through the gap, the defect's charge goes from 0 to −2. (0/−2) lies 0.85 eV above the valence-band top and 3.02 eV below the conduction-band bottom. It takes more than one electron at once (negative U), and there the charge −1 lies 0.14 eV higher. No positive state was found to be stable in the gap.", "Counting from the valence-band top, the study from r²SCAN's energies, in the same gap, has (0/−1) at 0.64 eV; (−1/−2) at 0.74 eV. That study's energy at a charge of −1 isn't plain r²SCAN's, whose self-interaction tends to spread a carrier. The trapped hole's energy is taken from its orbital, as calculated in the same structure without that carrier.", "At a charge of −2, its 9 nearest O (at first 2.74 to 2.93 Å away) move about 0.1 Å outwards. At a charge of 0, one O atom nearby moves 1.4 Å, and then has 1 O at 1.49 Å.", "With self-interaction taken out, the study in r²SCAN traps a hole 0.74 eV from the valence-band top, at a charge of −1. Methods can differ by half an eV or more on such a carrier, even on one structure.", "At a charge of 0 or above, the vacancy's holes can bond the anions around it in many ways. So further starting structures brought those anions together, or moved one towards the empty site. The most promising new structures, if any, were also relaxed in r²SCAN, and count where it finds them clearly lower. A still lower one isn't ruled out. At a charge of +1, r²SCAN's own state would be stable. It is left out, since this method can't put a further hole's energy on the same footing as the trapped first one's, so the defect may well turn positive."]}, "run_times": {"this_property": ["Our DFT code, r²SCAN single point (12 atoms, 64 k-points): 15 s on 4 vCPUs (Intel Xeon Platinum 8375C).", "Our DFT code, HSE06 single point with band energies (12 atoms, 64 k-points, bands at 2 k-points): 19 min on 16 vCPUs (AMD EPYC).", "Our DFT code, r²SCAN single point with band energies (12 atoms, 135 k-points, bands at 4 k-points): 16 s on 4 vCPUs (AMD EPYC).", "Our DFT code, r²SCAN DFPT Γ-point phonons, permittivity and Born charges with their ground state (12 atoms, 96 k-points, further k-points of its own for the field's response): 36 s on 16 vCPUs (AMD EPYC).", "pydefect, finite-size charge corrections, 46 runs: 2 to 7 s each on 4 vCPUs, summing to 2.3 min.", "Its runs, timed or not, include those on the perfect crystal, and the semilocal search for the defect's structures."]}}